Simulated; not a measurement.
{"formula": "Rb2K3CuAs2", "space_group": "P6_3/mmc", "property": "spin–orbit splittings at the band edges", "method": {"name": "r²SCAN with spin–orbit coupling", "program": "dft", "known_error": "In our tests on 11 semiconductors with no atom heavier than tellurium, r²SCAN's split-off energies were typically 5% under the measured ones (in Carrier and Wei, arXiv:cond-mat/0403409), while its gaps are usually too narrow, and its spin splittings have had only one test against measurement (Sakano et al., arXiv:1205.3005)."}, "notes": ["The bands, and so the gap, were made self-consistent with spin–orbit coupling, with no atom moved.", "The crystal has an inversion, which with time reversal keeps every level twofold, so no band's spins are split."], "caution": "The crystal's structure or ground state is in some doubt; see the notes after the results.", "values": {"r²SCAN_gap_without_the_coupling_eV": 0.51, "r²SCAN_gap_with_the_coupling_eV": 0.51, "valence_top_at": "M", "conduction_bottom_at": "Γ", "valence_spin_splitting_meV": 0, "valence_spin_splitting_coefficient_α_eV_Å": 0, "conduction_spin_splitting_meV": 0, "conduction_spin_splitting_coefficient_α_eV_Å": 0}, "structure": {"cell": {"a": 5.859, "c": 18.553}, "sites": [["Rb", "4e", 0, 0, 0.1466], ["K", "2c", "1/3", "2/3", 0.25], ["K", "4f", "1/3", "2/3", 0.0497], ["Cu", "2d", "1/3", "2/3", 0.75], ["As", "4f", "1/3", "2/3", 0.6259]], "relaxed_in": "r²SCAN+rVV10", "starting_structure": "a calculated one, made by putting other elements into a structure from the Materials Project or the Crystallography Open Database and relaxing it with the learned potential PET-OMat"}, "ground_state": {"method": "r²SCAN+rVV10", "program": "dft", "energy_above_hull_meV_per_atom": 34, "magnetic_order": "none"}, "notes_on_the_results": {"notes": ["Without the coupling, neither edge is a threefold level that lies clear of the other bands, so no split-off energy is given.", "The remaining notes are on the crystal's structure and ground state.", "In r²SCAN+rVV10, a gap as narrow as this crystal's is often half the real one, or less."]}, "run_times": {"this_property": ["r²SCAN single point, 2 runs (16 atoms): 24 s (98 k-points) and 34 s (32 k-points) on 4 vCPUs (Intel Xeon).", "r²SCAN single point with band energies (16 atoms, 54 k-points, bands at 45 k-points): 14 s on 16 vCPUs (Intel Xeon).", "r²SCAN single point with band energies (16 atoms, 54 k-points, bands at 18 k-points): 25 s on 4 vCPUs (Intel Xeon).", "r²SCAN+SOC single point with band energies (16 atoms, 50 k-points, with a search for the band edges over many further k-points): 12 s on 16 vCPUs (AMD EPYC).", "Together these used 12 vCPU-minutes."]}}